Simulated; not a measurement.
{"formula": "UNi4Sn", "space_group": "F-43m", "property": "electric field gradients and quadrupole couplings", "method": {"name": "r²SCAN", "program": "our DFT code", "known_error": "In our tests on 74 crystals, none a known magnet or with a U, 83 quadrupole couplings lay typically 10% from the measured ones, but small ones can be far off, and in four salts with nearly degenerate d orbitals Fe's Mössbauer splittings were mostly 1.6 to 3 times too large."}, "notes": ["The gradients are for atoms at rest. Vzz is the tensor's principal value of largest size. A coupling is the size of eQVzz/h, for the isotope's tabulated quadrupole moment Q (Stone, IAEA, INDC(NDS)-0833, 2021).", "Spin–orbit coupling is left out, which can move the gradients at and beside U and Sn. In our tests it moved some heavy elements' by next to nothing, and Bi's in Bi₂Se₃ by over half.", "The gradient at Ni is less sure than the known error says. In our repeats of gradients over 0.3 × 10²¹ V/m² that passed our other checks, our DFT code's and VASP's sizes differed by over a quarter at 17 of 48 sites of Ni and 12 of 44 of Ir, against 4% of all others.", "The gradients are those of the magnetic state, whose order, uneven filling of the orbitals or slight distortion can give a site a gradient or an asymmetry that the structure's symmetry forbids. Where it makes a site's atoms differ, the largest is given. An NQR line leaves out the hyperfine field of that order, which would split it.", "The remaining notes are on the crystal's structure and ground state.", "A partly filled 5f shell has several states in r²SCAN, and a calculation can end in one that is up to 0.1 eV per atom above the lowest, with another gap and another ranking of the magnetic orders. In our tests, r²SCAN's volumes for metals with moments on uranium ran from 4% too small to 7% too large.", "DFT can miss strong correlation in the 5f bands of uranium, so the real states at the Fermi level may be quite different.", "r²SCAN can give a metal moments that are too large, or that the real one lacks, and can choose the wrong order."], "caution": "Some of these results are doubtful; see the notes after them.", "structure": {"cell": {"a": 7.012}, "sites": [["U", "4a", 0, 0, 0], ["Ni", "16e", 0.6241, 0.6241, 0.6241], ["Sn", "4c", 0.25, 0.25, 0.25]], "relaxed_in": "r²SCAN", "starting_structure": "a calculated one from the Materials Project"}, "values": {"sites": {"U": {"Vzz_1e21_V_per_m2": null}, "Ni": {"Vzz_1e21_V_per_m2": -5.83, "asymmetry": 0.02, "Vzz_axis": "along ⟨111⟩", "isotope": "61Ni", "quadrupole_coupling_size_MHz": 22.8, "highest_NQR_line_MHz": 11.4}, "Sn": {"Vzz_1e21_V_per_m2": 1.28, "asymmetry": 0.0}}}, "ground_state": {"method": "r²SCAN", "program": "our DFT code", "energy_above_hull_meV_per_atom": 31, "magnetic_order": "antiferromagnetic", "kind_of_order_is_decided_in_this_method": false}, "notes_on_the_results": {"notes": ["In 10²¹ V/m², Vzz comes out as −10.5 (asymmetry 0.00) at U. That isn't given as a value, since the f shell may be partly filled, and this calculation can't be relied on for which of its orbitals are filled.", "Among the atoms of Ni, Vzz lies along 4 different directions.", "By Löwdin's projections, Ni's d orbitals hold 8.84 electrons, and dxy + dx²−y² − (dxz + dyz)/2 − dz² is 0.00, with z along the axis of Vzz. These counts move charge from anions to cations, so they compare only between sites with like neighbours, and to about 0.03 electron. A positive imbalance makes Vzz more positive, but uneven p orbitals, which aren't counted, often outweigh it.", "At Sn, a coarser mesh of k-points may change the gradient by up to a quarter, or by 0.04 × 10²¹ V/m² where it is small.", "The remaining notes are on the crystal's structure and ground state.", "The ground state's moments on uranium are the spins alone, without the orbital moments that spin–orbit coupling brings. The real moments on uranium, and their order, may be quite different, and in many such metals they vanish.", "The magnetic order is undecided, since the lowest states are too close to rank with confidence.", "In its magnetic order, a distortion strains the crystal by up to 0.4%, which is averaged out in the structure that is given."]}, "run_times": {"this_property": ["Our DFT code, r²SCAN single point with electric field gradients, 2 runs (12 atoms, spin-polarised): 31 s (490 k-points) and 57 s (1,134 k-points) on 16 vCPUs (AMD EPYC).", "Our DFT code, r²SCAN single point (12 atoms, 512 k-points, spin-polarised): 48 s on 16 vCPUs (AMD EPYC).", "Together these used 36 vCPU-minutes."]}}